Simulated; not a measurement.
{"formula": "Fe2RuIr6", "space_group": "P-1", "property": "band gap", "method": {"name": "HSE06, without phonons or spin–orbit coupling", "program": "dft", "known_error": "In our tests HSE06 closed several narrow gaps, of up to 0.3 eV, and an optical one of 0.75 eV. A zero can also be false where the real crystal has a lower symmetry."}, "notes": ["The remaining notes are on the crystal's structure and ground state.", "r²SCAN puts the magnetic metals Cr, Fe and Co too low in energy beside many of their compounds, so one that has been made can seem unstable, most of all where that element is among its competing phases.", "r²SCAN can give a metal moments that are too large, or that the real one lacks, and can choose the wrong order."], "values": {"band_gap_eV": 0.0}, "structure": {"cell": {"a": 4.68, "b": 4.663, "c": 6.726, "alpha": 76.4, "beta": 83.27, "gamma": 59.99}, "sites": [["Fe", "2i", 0.3317, 0.5587, 0.3329], ["Ru", "1a", 0, 0, 0], ["Ir", "2i", 0.0019, 0.7768, 0.6644], ["Ir", "2i", 0.3343, 0.3357, 0.9942], ["Ir", "2i", 0.3372, 0.1118, 0.6656]], "relaxed_in": "r²SCAN", "starting_structure": "a calculated one from the Alexandria database"}, "ground_state": {"method": "r²SCAN", "program": "dft", "energy_above_hull_meV_per_atom": 74, "band_gap_eV": 0.0, "band_gap_with_spin_orbit_eV": 0.0, "magnetic_order": "antiferromagnetic"}, "run_times": {"this_property": ["HSE06 single point with band energies (18 atoms, 60 k-points, bands at 12 k-points, spin-polarised): 3.1 min on 16 vCPUs (Intel Xeon).", "HSE06 single point (18 atoms, 60 k-points, spin-polarised): 4.7 min on 16 vCPUs (Intel Xeon).", "Together these used 2.1 vCPU-hours."]}}